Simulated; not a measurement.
{"formula": "RbCdSbF6", "space_group": "P3", "property": "band gap", "method": {"name": "HSE06, without phonons or spin–orbit coupling, but for the values that name the coupling", "program": "dft"}, "notes": ["HSE06's band edges were sought on its k-mesh, at points where the ground state's bands lie at or near their edges, and where its own levels pointed to a narrower gap. So a place that symmetry doesn't fix is usually taken from those bands, and is only rough.", "The change that spin–orbit coupling makes to the gap is from HSE06 made self-consistent with it.", "Coordinates of k are in the reciprocal axes of the conventional cell."], "caution": "The crystal's structure or ground state is in some doubt; see the notes after the results.", "structure": {"cell": {"a": 6.173, "c": 4.627}, "sites": [["Rb", "1a", 0, 0, 0], ["Cd", "1b", "1/3", "2/3", 0.3709], ["Sb", "1c", "2/3", "1/3", 0.4459], ["F", "3d", 0.0336, 0.3215, 0.5544], ["F", "3d", 0.4531, 0.3962, 0.1546]], "relaxed_in": "r²SCAN", "starting_structure": "a calculated one from the Alexandria database"}, "values": {"band_gap_eV": 5.36, "gap_type": "indirect", "valence_top_at": "near k = (0.67, −0.33, 0.49)", "conduction_bottom_at": "M", "least_direct_gap_eV": 5.54, "least_direct_gap_at": "M", "band_gap_with_spin_orbit_eV": 5.34, "least_direct_gap_with_spin_orbit_eV": 5.51}, "ground_state": {"method": "r²SCAN", "program": "dft", "energy_above_hull_meV_per_atom": 94, "band_gap_eV": 4.38, "band_gap_with_spin_orbit_eV": 4.36, "magnetic_order": "none"}, "notes_on_the_results": {"notes": ["The remaining notes are on the crystal's structure and ground state.", "The crystal's relaxation moved far from the starting structure."], "on_the_method": {"known_error": "In our tests on ten ionic halides to which it gave 4 to 6 eV, HSE06 was 1.1 to 2.6 eV narrower than the measured band gap."}}, "run_times": {"this_property": ["HSE06 single point with band energies, 2 runs (9 atoms, 36 k-points, bands at 3 k-points): 8 to 11 s each on 16 vCPUs.", "HSE06+SOC single point with band energies (9 atoms, 36 k-points, bands at 3 k-points): 73 s on 16 vCPUs (AMD EPYC).", "Together these used 25 vCPU-minutes."]}}